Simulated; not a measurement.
{"formula": "MgCo3FeO8", "space_group": "C2/m", "property": "effective masses", "method": {"name": "r²SCAN+U without spin–orbit coupling or phonons, as the bare bands' conductivity masses, averaged over each edge's carriers at 300 K", "program": "The DFT code and BoltzTraP2 26.3.1"}, "notes": ["A carrier's mass is the harmonic mean over directions.", "The distance to the next band is the least at one k-point, among the states within 0.1 eV of the edge.", "The moments are held in their order, which a real crystal may have lost at 300 K. Another order, even of nearly the same energy, can halve or double a heavy mass.", "Values are capped at 50 mₑ. A heavier mass is only rough, and the interpolation's noise can make it far too light.", "These masses can depend strongly on the U, and with the same U two codes differed by a quarter in one of our tests. Real carriers in such a crystal may hop as small polarons, which are left out.", "The remaining notes are on the crystal's structure and ground state.", "In our tests on oxides, the gap in r²SCAN with a U missed measured ones by 0.5 eV on average, and was about as often too wide as too narrow.", "r²SCAN+U can choose the wrong magnetic order, or give one to a crystal that really has none."], "caution": "Some of these results are doubtful; see the notes after them.", "values": {"electron_mass_mₑ": 8.8, "electron_masses_by_direction_mₑ": {"along b": 3.3, "at 18° from [101]": 37, "at 16° from [10−1]": "over 50"}, "electron_density_of_states_mass_mₑ": 13, "effective_density_of_conduction_states_at_300_K_per_cm3": 1.1e+21, "distance_to_the_next_conduction_band_of_its_spin_eV": 0.0, "hole_mass_mₑ": 2.5, "hole_masses_by_direction_mₑ": {"along b": 0.97, "at 2° from c": 5.6, "at 2° from the normal to the bc plane": "over 50"}, "hole_density_of_states_mass_mₑ": 4.5, "effective_density_of_valence_states_at_300_K_per_cm3": 2.4e+20, "distance_to_the_next_valence_band_of_its_spin_eV": 0.06}, "structure": {"cell": {"a": 9.876, "b": 5.685, "c": 5.837, "beta": 123.64}, "sites": [["Mg", "2a", 0, 0, 0], ["Co", "2c", 0, 0, 0.5], ["Co", "4f", 0.25, 0.25, 0.5], ["Fe", "2d", 0, 0.5, 0.5], ["O", "4i", 0.2317, 0, 0.6902], ["O", "4i", 0.2542, 0, 0.2898], ["O", "8j", 0.0219, 0.2375, 0.292]], "relaxed_in": "r²SCAN+U (U = 2.3 eV on Co and 2.5 eV on Fe)", "starting_structure": "a calculated one from the Materials Project"}, "ground_state": {"method": "r²SCAN+U", "program": "dft", "energy_above_hull_meV_per_atom": 99, "magnetic_order": "antiferromagnetic", "kind_of_order_is_decided_in_this_method": false}, "notes_on_the_results": {"notes": ["Electrons: 3.32 mₑ along b, 36.8 at 18° from [101] and 72 at 16° from [10−1], with a harmonic mean of 8.76. Their density-of-states mass, with all bands and valleys, is 12.7 mₑ. At the edge's own wavevector, the next band of its spin lies 0.05 eV higher. Among the states within 0.1 eV of the edge, that vertical distance falls to zero.", "Holes: 0.97 mₑ along b, 5.58 at 2° from c and 170 at 2° from the normal to the bc plane, with a harmonic mean of 2.47. Their density-of-states mass, with all bands and valleys, is 4.49 mₑ. At the edge's own wavevector, the next band of its spin lies 0.22 eV lower. Among the states within 0.1 eV of the edge, that vertical distance falls to about 0.06 eV.", "The gap of these bands, 1.42 eV, is well under HSE06's, 2.50, but HSE06 can overstate the gaps of such compounds, so either may be the nearer.", "The magnetic cell is twice as large as the crystal's primitive cell. That folds the bands, so the next band can be the same one, brought from another wavevector.", "The remaining notes are on the crystal's structure and ground state.", "The crystal's structure is within 0.1 Å of space group R-3m.", "The magnetic order is undecided, since the lowest states are too close to rank with confidence.", "The gap depends on the order: in r²SCAN+U, though by rougher runs, another state, with a net moment of 5.0 μB per formula unit, has a gap that is about 0.3 eV narrower."], "on_the_method": {"known_error": "We have no test on magnets or on bands as narrow as its electrons', whose masses depend strongly on the functional and the U, and whose real carriers often hop as small polarons."}}, "run_times": {"this_property": ["r²SCAN+U single point with band energies, 5 runs (26 atoms, 150 k-points, spin-polarised): from 66 s (bands at 63 k-points) to 4.1 min (bands at 289 k-points) on 16 vCPUs (Intel Xeon), summing to 14 min.", "BoltzTraP2, band interpolation and Boltzmann transport (26 atoms, 18 bands, 574 irreducible k-points): 12 s on 4 vCPUs (AMD EPYC).", "Together these used 3.7 vCPU-hours."]}}